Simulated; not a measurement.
{"formula": "Mg2Au8Sb", "space_group": "C2/m", "property": "relaxed structure and formation energy", "method": {"name": "r²SCAN", "program": "dft", "known_error": "On alloys and other crystals with few anions or none in our tests, it missed measured formation enthalpies by 0.05 eV per atom and volumes by 1.5% on average. Its competing phases and elements may have used any of our builds. Put on one zero, their energies agreed within 0.13 meV per atom in nine of ten, but about one magnetic run in fifty ended in another state."}, "notes": ["A learned potential took the relaxation's first steps, and DFT finished it. No distortion of lower symmetry was looked for, except any that an order of spins or orbitals brings, so the crystal may be unstable against one.", "The values with spin–orbit coupling rest on a further run, with no atom moved. All the others leave it out.", "The hull is built from a list of measured and predicted phases of these elements, in the same method. Most of those were relaxed by a learned potential and then loosely by DFT, which in a few left the potential's cell as it was.", "In our tests the cohesive energies of 22 transition metals missed by 0.4 eV per atom on average, and a compound carries its elements' errors in proportion.", "The states at the Fermi level are averaged over about 0.1 eV.", "A label such as Au1 counts that element's sites, in the structure's order.", "The formation energy is relative to hcp Mg, fcc Au and rhombohedral Sb.", "Our list of phases has no other structure of this formula, so none was compared."], "values": {"formation_energy_eV_per_atom": -0.234, "energy_above_hull_meV_per_atom": 76, "cohesive_energy_eV_per_atom": 3.27, "band_gap_eV": 0.0, "states_at_fermi_level_per_eV_per_atom": 0.3, "unenhanced_sommerfeld_coefficient_mJ_per_K2_per_mol_of_atoms": 0.7, "density_g_per_cm3": 14.5, "volume_Å3_per_atom": 18.18, "magnetic_order": "none", "formation_energy_with_spin_orbit_eV_per_atom": -0.231, "band_gap_with_spin_orbit_eV": 0.0, "states_at_fermi_level_with_spin_orbit_per_eV_per_atom": 0.3, "dimensions_of_bonding": 3, "is_polar": false, "nearest_neighbours_Å": {"Mg–Au": 2.79, "Au–Sb": 2.91}, "neighbours": {"Mg": "10 Au at 2.79 to 2.99 Å and 2 Mg at 3.19 Å [cuboctahedron]", "Au1": "3 Mg (2 at 2.82 and 1 at 2.99 Å), 8 Au at 2.84 to 3.20 Å and 1 Sb at 3.14 Å [cuboctahedron]", "Au2": "3 Mg (2 at 2.83 and 1 at 2.89 Å), 8 Au at 2.87 to 2.99 Å and 1 Sb at 2.91 Å [cuboctahedron]", "Au3": "3 Mg (2 at 2.79 and 1 at 2.86 Å), 7 Au at 2.84 to 3.37 Å and 2 Sb at 3.17 Å", "Au4": "1 Mg at 2.81 Å, 9 Au at 2.91 to 3.37 Å and 2 Sb at 2.95 Å [cuboctahedron]", "Sb": "12 Au at 2.91 to 3.17 Å [cuboctahedron]"}, "lowest_mixture_of_other_formulas": [{"formula": "Mg3Au10", "space_group": "P6_3/m", "share_of_atoms": 0.506, "formation_energy_eV_per_atom": -0.382, "structure_is_by_analogy": true}, {"formula": "Mg2Au9", "space_group": "C2/m", "share_of_atoms": 0.357, "formation_energy_eV_per_atom": -0.304, "structure_is_by_analogy": true}, {"formula": "AuSb2", "space_group": "Pa-3", "share_of_atoms": 0.136, "formation_energy_eV_per_atom": -0.059, "structure_is_from": "the Materials Project"}], "energy_above_that_mixture_meV_per_atom": 76}, "structure": {"cell": {"a": 15.108, "b": 4.078, "c": 6.677, "beta": 103.51}, "sites": [["Mg", "4i", 0.2792, 0, 0.3432], ["Au", "4i", 0.1014, 0, 0.4669], ["Au", "4i", 0.1806, 0, 0.9162], ["Au", "4i", 0.3476, 0, 0.7805], ["Au", "4i", 0.4571, 0, 0.2812], ["Sb", "2a", 0, 0, 0]], "relaxed_in": "r²SCAN", "before_relaxation": {"source": "a calculated one from the Alexandria database", "space_group": "C2/m", "cell": {"a": 15.172, "b": 4.157, "c": 6.717, "beta": 104.37}, "sites": [["Mg", "4i", 0.2787, 0, 0.3434], ["Au", "4i", 0.1018, 0, 0.4652], ["Au", "4i", 0.1807, 0, 0.9144], ["Au", "4i", 0.3492, 0, 0.7843], ["Au", "4i", 0.4569, 0, 0.2805], ["Sb", "2a", 0, 0, 0]]}}, "notes_on_the_results": {"notes": ["No lower state came from starting with parallel spins."]}, "run_times": {"relaxation_and_ground_state": ["The learned potential PET-MAD, first guess at the structure, which DFT may not use (11 atoms): 17 s on 4 vCPUs (AMD EPYC).", "r²SCAN single point, 2 runs (11 atoms): 16 s (200 k-points, light settings) and 28 s (64 k-points, spin-polarised) on 4 vCPUs (Intel Xeon).", "r²SCAN single point, 3 runs (11 atoms): from 7 s (200 k-points, spin-polarised, light settings) to 8 s (450 k-points) on 16 vCPUs (AMD EPYC), summing to 22 s.", "r²SCAN relaxation, 2 runs (11 atoms): 18 s (200 k-points, 7 steps) and 19 s (450 k-points, 6 steps) on 16 vCPUs (AMD EPYC).", "r²SCAN single point with band energies (11 atoms, 225 k-points, bands at 296 k-points): 20 s on 16 vCPUs (AMD EPYC).", "r²SCAN single point with density of states (11 atoms, 135 k-points, 1,080-point k-mesh for the density of states): 11 s on 16 vCPUs (AMD EPYC).", "r²SCAN+SOC single point with density of states (11 atoms, 135 k-points, 1,080-point k-mesh for the density of states): 48 s on 16 vCPUs (AMD EPYC).", "Together these used 41 vCPU-minutes."]}}